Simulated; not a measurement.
{"formula": "Sr2Br3Cl", "space_group": "C2/m", "property": "Bader charges", "method": {"name": "r²SCAN+rVV10, with Bader's analysis of the density", "program": "our DFT code", "known_error": "In our tests on over 100 crystals, our DFT code's and VASP's mean charges of an element differed by 0.01 e in the median, and by about 0.3 e at most, in perchlorates, where our DFT code's match a calculation with all the electrons."}, "notes": ["A Bader charge is not an oxidation state: in a salt it's usually smaller, and in an alloy it also counts how the atoms share the space.", "Our own script averages the atoms' charges, and gives any maximum of the density on a bond between two like atoms of a non-metal or metalloid to those atoms.", "The remaining notes are on the crystal's structure and ground state.", "The gap of a halide in r²SCAN+rVV10 is typically 25 to 35% too narrow, by our tests."], "values": {"mean_charges_e": {"Sr": 1.61, "Br": -0.8, "Cl": -0.84}, "mean_basin_volumes_Å3": {"Sr": 19.3, "Br": 42.4, "Cl": 31.7}}, "structure": {"cell": {"a": 17.098, "b": 4.693, "c": 10.982, "beta": 113.11}, "sites": [["Sr", "4i", 0.1133, 0, 0.4156], ["Sr", "4i", 0.3601, 0, 0.164], ["Br", "4i", 0.1643, 0, 0.0262], ["Br", "4i", 0.2887, 0, 0.3965], ["Br", "4i", 0.4461, 0, 0.7768], ["Cl", "4i", 0.0723, 0, 0.6581]], "relaxed_in": "r²SCAN+rVV10", "starting_structure": "a calculated one from the Alexandria database"}, "ground_state": {"method": "r²SCAN+rVV10", "program": "our DFT code", "energy_above_hull_meV_per_atom": 46, "magnetic_order": "none"}, "notes_on_the_results": {"notes": ["The basins leave out 2% of the cell, where the density is under 0.001 electrons per bohr³."]}, "run_times": {"this_property": ["Our DFT code, r²SCAN+rVV10 single point with Bader charges (12 atoms, 108 k-points): 7 s on 16 vCPUs (AMD EPYC)."]}}